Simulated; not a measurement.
{"formula": "Sc2TiRu5Si2", "space_group": "P4/mbm", "property": "orbital make-up of the electronic states", "method": {"name": "r²SCAN, with Löwdin's projections of the states", "program": "our DFT code", "known_error": "In our tests on 61 crystals, our DFT code and VASP agreed within 0.05 eV on a centre and 1 point on a share nine times in ten, but another choice of orbitals often changes a share by 10 to 60% of itself, and typically moves a centre by 0.1 eV, or by 0.3 for an early metal's d and 0.7 for a metal's p."}, "notes": ["Our DFT code projects the states on free atoms' orbitals, made orthogonal by Löwdin's method, and our own script averages over energy, so counts and shares are approximate.", "A shell's centre is the mean energy of the middle 80% of its filled states, over all its element's atoms, and its marks are the means around their 10% and 90% points. Its count includes its share of the bonds, so a formally empty shell has one too.", "Energies are from the Fermi level, and states are counted down to −12 eV, or −17 for Sc 3d, Ti 3d and Si 3p. A shell may have gaps between its marks, so its centre is a mean and needn't be a level. Weight in a distant band can pull a mark far out, and the centre too.", "Densities of states are of both spins, and are converged to about 5%, except beside narrow peaks and in dips. Those at the Fermi level are averaged over about 0.1 eV, so beside a steep edge they take in its tail.", "The rest of the states lies in shells that aren't named, such as most elements' outer s, or in no orbital, as between the atoms. Most metals' empty p shells aren't projected on, so their neighbours' counts and shares take in part of that weight.", "The d shell of Sc is wide enough to take in part of the neighbours' states, so its weight in the filled states and at the Fermi level can be too high."], "values": {"filled_shells": {"Sc 3d": {"electrons_per_atom": 1.7, "centre_eV": -1.95, "lower_mark_eV": -4.8, "upper_mark_eV": -0.4}, "Ti 3d": {"electrons_per_atom": 2.7, "centre_eV": -1.99, "lower_mark_eV": -3.7, "upper_mark_eV": -0.5}, "Ru 4d": {"electrons_per_atom": 7.5, "centre_eV": -2.34, "lower_mark_eV": -4.7, "upper_mark_eV": -0.6}, "Si 3p": {"electrons_per_atom": 2.7, "centre_eV": -4.21, "lower_mark_eV": -5.8, "upper_mark_eV": -1.3}}, "states_at_the_fermi_level_per_eV_per_atom": 0.73, "mean_states_per_eV_per_atom_in_ranges_from_the_fermi_level": {"−1.5 to 0 eV": 1.06, "−0.3 to 0 eV": 0.72, "0 to 0.3 eV": 0.47, "0 to 1.5 eV": 0.29}, "shares_at_the_fermi_level_percent": {"Ru 4d": 56, "Sc 3d": 14, "Ti 3d": 7, "Si 3p": 7, "the rest": 16}, "states_at_the_fermi_level_per_eV_per_atom_of_its_element": {"Sc 3d": 0.5, "Ti 3d": 0.52, "Ru 4d": 0.82, "Si 3p": 0.25}}, "structure": {"cell": {"a": 9.727, "c": 3.164}, "sites": [["Sc", "4g", 0.172, 0.672, 0], ["Ti", "2a", 0, 0, 0], ["Ru", "2c", 0, 0.5, 0.5], ["Ru", "8j", 0.0688, 0.2049, 0.5], ["Si", "4g", 0.371, 0.871, 0]], "relaxed_in": "r²SCAN", "starting_structure": "a calculated one from the Alexandria database"}, "ground_state": {"method": "r²SCAN", "program": "our DFT code", "energy_above_hull_meV_per_atom": 37, "magnetic_order": "none"}, "notes_on_the_results": {"notes": ["Within 1.5 eV of the Fermi level the density of states, per eV and atom and averaged over about 0.1 eV, is highest (1.39) at −1.35 eV. Within 1.5 eV of the Fermi level it is lowest (0.058) at +0.70 eV."]}, "run_times": {"this_property": ["Our DFT code, r²SCAN single point with density of states (20 atoms, 176 k-points, 1,029-point k-mesh for the density of states): 42 s on 16 vCPUs (AMD EPYC)."]}}